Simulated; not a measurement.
{"formula": "HoH2", "space_group": "Fm-3m", "property": "vacancy", "of": {"defect": "H vacancy", "charge": 0}, "method": {"name": "r²SCAN supercell, relaxed in a fixed cell", "program": "our DFT code", "known_error": "In 25 pure metals the vacancy's energy was 0.3 eV from the measured one on average and up to 1.1 eV off; no alloy or metallic compound was checked, and of magnetic compounds only two oxides, whose O vacancies were 0.3 and 0.9 eV too high."}, "notes": ["It is in a supercell of 60 atoms that repeats every 9.6 Å.", "Its cell was run without spin, so no moment was looked for.", "The 4f electrons of Ho are held in the core, so their moments are left out, and their number can't change beside a vacancy.", "In the compound the chemical potential of H is at most its element's, and wherever it is lower, the vacancy costs less by as much.", "The remaining notes are on the crystal's structure and ground state.", "Ho is calculated as trivalent, with its 4f electrons held in the core, so their moment and levels are left out. Its PAW file is pslibrary's, regenerated with an added f projector that was set by agreement with VASP."], "values": {"formation_energy_with_its_atom_put_in_its_element_eV": 1.56, "the_same_with_no_atom_moved_eV": 1.59, "element_as": "H₂ molecules", "change_of_net_moment_without_4f_moments_muB": null}, "structure": {"cell": {"a": 5.139}, "sites": [["Ho", "4a", 0, 0, 0], ["H", "8c", 0.25, 0.25, 0.25]], "relaxed_in": "r²SCAN", "starting_structure": "a measured one from the Crystallography Open Database"}, "ground_state": {"method": "r²SCAN", "program": "our DFT code", "energy_above_hull_meV_per_atom": 0, "magnetic_order_without_4f_moments": "none"}, "notes_on_the_results": {"notes": ["Relaxing moves the nearest atoms: 4 Ho by 0.02 Å outwards; 6 H by 0.01 Å outwards.", "A learned potential (PET-OMat) gave DFT its first guess, and found no other low minimum by pushing the atoms around this vacancy."]}, "run_times": {"this_property": ["The learned potential PET-OMat, relaxations of a supercell with a vacancy (59 atoms, 1 defect position): 39 s on 16 vCPUs (AMD EPYC).", "Our DFT code, r²SCAN relaxation in a fixed cell, 2 runs (3×3×3 k-mesh): 23 s (60 atoms, 3 steps) and 24 s (59 atoms, 4 steps) on 16 vCPUs (Intel Xeon).", "Our DFT code, r²SCAN single point, 2 runs (3 atoms): 8 s (540 k-points) and 17 s (4,320 k-points) on 4 vCPUs (Intel Xeon).", "Our DFT code, r²SCAN single point, 2 runs (59 atoms): 32 s (3×3×3 k-mesh) and 72 s (6×6×6 k-mesh) on 16 vCPUs (Intel Xeon).", "Together these used 52 vCPU-minutes.", "Its runs, timed or not, include those on the perfect crystal, but not any shared ones behind its element's energy."]}}